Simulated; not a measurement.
{"formula": "CsGeTaSe5", "space_group": "P-1", "property": "Bader charges", "method": {"name": "r²SCAN+rVV10, with Bader's analysis of the density", "program": "our DFT code", "known_error": "In our tests on over 100 crystals, our DFT code's and VASP's mean charges of an element differed by 0.01 e in the median, and by about 0.3 e at most, in perchlorates, where our DFT code's match a calculation with all the electrons."}, "notes": ["Sites are numbered by element in the order of the structure's list, and are given only where an element's atoms differ by 0.05 e or more.", "A Bader charge is not an oxidation state: in a salt it's usually smaller, and in an alloy it also counts how the atoms share the space.", "Our own script averages the atoms' charges, and gives any maximum of the density on a bond between two like atoms of a non-metal or metalloid to those atoms.", "The values leave out spin–orbit coupling."], "caution": "The crystal's structure or ground state is in some doubt; see the notes after the results.", "structure": {"cell": {"a": 7.329, "b": 7.367, "c": 9.493, "alpha": 70.82, "beta": 78.05, "gamma": 74.62}, "sites": [["Cs", "2i", 0.0861, 0.379, 0.3198], ["Ge", "2i", 0.4786, 0.7064, 0.3787], ["Ta", "2i", 0.2606, 0.9727, 0.9964], ["Se", "2i", 0.067, 0.7649, 0.9653], ["Se", "2i", 0.1864, 0.8797, 0.2925], ["Se", "2i", 0.2803, 0.115, 0.7035], ["Se", "2i", 0.4259, 0.6186, 0.6486], ["Se", "2i", 0.4272, 0.2557, 0.9931]], "relaxed_in": "r²SCAN+rVV10", "starting_structure": "a calculated one from the Open Quantum Materials Database"}, "values": {"mean_charges_e": {"Cs": 0.82, "Ge": 1.0, "Ta": 1.95, "Se": -0.75}, "charges_of_unlike_sites_e": {"Se1": -0.84, "Se2": -0.77, "Se3": -0.73, "Se4": -0.62, "Se5": -0.82}, "mean_basin_volumes_Å3": {"Cs": 37.2, "Ge": 15.1, "Ta": 13.6, "Se": 33.1}}, "ground_state": {"method": "r²SCAN+rVV10", "program": "our DFT code", "energy_above_hull_meV_per_atom": 0, "magnetic_order": "none"}, "notes_on_the_results": {"notes": ["The remaining notes are on the crystal's structure and ground state.", "At its size, the gap in r²SCAN+rVV10 is typically 20 to 40% too narrow, by our tests, and can be under half the real one."]}, "run_times": {"this_property": ["Our DFT code, r²SCAN+rVV10 single point with Bader charges (16 atoms, 90 k-points): 46 s on 16 vCPUs (Intel Xeon)."]}}